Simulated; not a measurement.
{"formula": "Cs3NpSe4", "space_group": "Cmmm", "property": "orbital make-up of the electronic states", "method": {"name": "r²SCAN+rVV10, with Löwdin's projections of the states", "program": "our DFT code", "known_error": "In our tests on 61 crystals, our DFT code and VASP agreed within 0.05 eV on a centre and 1 point on a share nine times in ten, but another choice of orbitals often changes a share by 10 to 60% of itself, and typically moves a centre by 0.1 eV, or by 0.3 for an early metal's d and 0.7 for a metal's p."}, "notes": ["Our DFT code projects the states on free atoms' orbitals, made orthogonal by Löwdin's method, and our own script averages over energy, so counts and shares are approximate.", "A shell's centre is the mean energy of the middle 80% of its filled states, over all its element's atoms, and its marks are the means around their 10% and 90% points. Its count includes its share of the bonds, so a formally empty shell has one too.", "Energies are from the valence-band top, and states are counted down to −12 eV, or −17 for Cs 5p, Np 6d and Se 4p. A shell may have gaps between its marks, so its centre is a mean and needn't be a level. Weight in a distant band can pull a mark far out, and the centre too.", "In reality the 5f states of Np are much changed by spin–orbit coupling and by correlation, which are left out, so their figures are only a rough guide.", "The shares of the highest filled and the lowest empty state are means over any states that are degenerate with them. Those within 0.3 eV can differ, since a flatter band nearby can outweigh that state.", "The rest of the states lies in shells that aren't named, such as most elements' outer s, or in no orbital, as between the atoms. Most metals' empty p shells aren't projected on, so their neighbours' counts and shares take in part of that weight.", "The empty d shell of Cs isn't projected on, so the other atoms' shares take in part of that weight.", "The d shell of Np is wide enough to take in part of the neighbours' states, so its weight in the filled states can be too high.", "These states are calculated without spin–orbit coupling, which would split Cs 5p and Se 4p.", "The remaining notes are on the crystal's structure and ground state.", "A partly filled 5f shell has several states in r²SCAN, and a calculation can end in one that is up to 0.1 eV per atom above the lowest, with another gap and another ranking of the magnetic orders.", "The ground state's moments on neptunium are the spins alone, without the orbital moments that spin–orbit coupling brings. The real moments on neptunium, and their order, may be quite different, or they may vanish.", "r²SCAN puts the filled 5f levels of neptunium too high and the empty ones too low, so the real gap may be much wider than r²SCAN's.", "r²SCAN+rVV10 can choose the wrong magnetic order, or give one to a crystal that really has none."], "caution": "The crystal's structure or ground state is in some doubt; see the notes after the results.", "values": {"filled_shells": {"Cs 5p": {"electrons_per_atom": 6.0, "centre_eV": -8.32, "lower_mark_eV": -9.4, "upper_mark_eV": -7.7}, "Np 6d": {"electrons_per_atom": 2.4, "centre_eV": null, "lower_mark_eV": null, "upper_mark_eV": -1.3}, "Np 5f": {"electrons_per_atom": 3.9, "centre_eV": -1.01, "lower_mark_eV": -1.5, "upper_mark_eV": -0.4}, "Se 4p": {"electrons_per_atom": 4.7, "centre_eV": -1.4, "lower_mark_eV": -2.5, "upper_mark_eV": -0.4}}, "shares_within_0.3_eV_of_the_valence_band_top_percent": {"Se 4p": 78, "Np 5f": 18, "Np 6d": 1, "the rest": 4}, "shares_within_0.3_eV_of_the_conduction_band_bottom_percent": {"Np 5f": 59, "Se 4p": 35, "Np 6d": 1, "the rest": 6}, "shares_of_the_highest_filled_state_percent": {"Se 4p": 97, "the rest": 3}, "shares_of_the_lowest_empty_state_percent": {"Np 5f": 57, "Se 4p": 33, "the rest": 11}}, "structure": {"cell": {"a": 9.945, "b": 14.046, "c": 4.411}, "sites": [["Cs", "2a", 0, 0, 0], ["Cs", "4f", 0.25, 0.25, 0.5], ["Np", "2b", 0.5, 0, 0], ["Se", "4h", 0.3091, 0, 0.5], ["Se", "4i", 0, 0.3125, 0]], "relaxed_in": "r²SCAN+rVV10", "starting_structure": "a calculated one from the Alexandria database"}, "ground_state": {"method": "r²SCAN+rVV10", "program": "our DFT code", "energy_above_hull_meV_per_atom": 99, "magnetic_order": "antiferromagnetic"}, "notes_on_the_results": {"notes": ["Part of Np 6d lies far down, among the s bands, which pull its lower mark down to −11.7 eV, and can pull its centre too, which comes out at −3.33 eV, so neither is given as a value.", "The highest energy at which Cs 5p holds most of the states is −7.47 eV, and the next band begins 4.50 eV above that.", "The remaining notes are on the crystal's structure and ground state.", "The ground state's band edges weren't searched for again with spin–orbit coupling, so its gap with that may be too wide."]}, "run_times": {"this_property": ["Our DFT code, r²SCAN+rVV10 single point with density of states (32 atoms, 4×4×4 k-mesh, 7×7×7 k-mesh for the density of states, spin-polarised): 8.4 min on 32 vCPUs (Intel Xeon)."]}}